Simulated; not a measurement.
{"material": "amorphous SiO₂/largely crystalline HfO₂ with an oxide layer of 75% Al and 25% Nb", "family": "dipole layers between amorphous silica and largely crystalline hafnia", "design": {"dopant": "Nb", "codopant": "Al", "share": 75}, "added_cations_1e14_per_cm2": {"Al": 5.44, "Nb": 1.81}, "method": "Learned potentials made this structure. NEP89 quenched the two films, and PET-MAD relaxed them, and then, with every mass set to 25 u, melted the middle of the stack at 5000 K, held it at 3200 K for 4.5 ps, cooled it to 1400 K in 9 ps and then to 100 K, and relaxed it. r²SCAN at 500 eV (PAW, Γ point, dipole correction) then relaxed it for up to 12 steps, towards 0.12 eV/Å. Atoms tagged 0 stayed where the potentials put them, and those tagged 2 moved as one body. The undoped stacks' and crystalline oxides' values were calculated beforehand in the DFT code, with the same PAW files. A threshold shift is the vacuum step of a blank, which is the same stack with a layer of HfO₂, less this stack's.", "check_against_measurements": "This method missed its check: for six elements, differences between mean shifts were 0.32 V off, where 0.25 was allowed and predicting no change gives 0.44. That supports a large change's direction, and not its size. The other quantities are unchecked. Measured with Al alone, in other stacks: +40 mV for each 10¹⁴/cm² (Suarez-Segovia et al., IEEE Electron Device Letters), and +0.12 V for 0.56 nm of its oxide (Zheng et al., IEEE Transactions on Electron Devices, 2022). No measured shift was compared for Nb.", "limits": "There is no silicon channel, gate metal or fixed charge, and the layer was put at the interface by hand. The potentials have no explicit long-range electrostatics. PET-MAD's energies favour large dipoles more than r²SCAN's do, so it probably exaggerates differences between layers. The slab's free faces can set its gap. The melt's height is fixed by an assumed volume for each oxide, which the added thickness mostly repeats.", "note": "This is one small glass. Its step scatters from glass to glass by 0.6 to 1.2 V, depending on the layer, so only the mean of many is a prediction. A state's shares are as the DFT code divides it among the atoms, and another division would give other shares.", "zero_of_the_shifts": "The blank only adds HfO₂ to HfO₂, which should shift nothing, yet its vacuum step lies 0.26 ± 0.05 V from that of the stack with no layer, for an unknown cause. So the zero of these shifts is unsure by about that much, and those from the blank were mostly more negative than the measured ones.", "threshold_shift_of_all_cells_V": {"mean": 0.291, "standard_error": 0.074, "cells": 128, "mean_from_the_stack_with_no_layer": 0.556}, "r2SCAN": {"vacuum_step_hafnia_less_silica_eV": -1.09, "slab_gap_eV": 3.602, "highest_filled_state_shares": {"Si": 0.0, "O": 0.95, "Hf": 0.05, "Al": 0.0, "Nb": 0.0}, "lowest_empty_state_shares": {"Si": 0.01, "O": 0.34, "Hf": 0.03, "Al": 0.01, "Nb": 0.61}, "threshold_shift_V": -0.932, "largest_force_left_eV_per_angstrom": 0.068, "dopants": {"Al": {"effective_coordination_number": 4.48, "oxygen_bond_angstrom": 1.82, "share_of_its_oxygens_on_Si": 0.48, "share_of_its_oxygens_on_Hf": 0.61}, "Nb": {"effective_coordination_number": 4.34, "oxygen_bond_angstrom": 1.887, "share_of_its_oxygens_on_Si": 0.22, "share_of_its_oxygens_on_Hf": 0.67}}, "Si_O_Si_bridges": 42, "oxygens_on_one_Si": 13, "O_O_bonds": 0}, "structure_from_the_learned_potentials": {"cell_angstrom": [10.5, 10.5, 29.0], "elements": "Si O Si O Si O Si Si O O O Si O Si O O O Si O O O O Si O Si O O O O Si O O O O O O Si Si Si Si Si O O O O O Si O O O O O O O O O Si O O O Si Si O O O Si O Si O O Si Si O O Hf Hf O O Hf O Hf O O O O Hf Hf O Hf O Hf O O Hf O O O O O Hf O Hf O O O O Hf O O O O Hf O O Hf O O Hf Hf O O Hf O Hf Hf O Hf O O O Hf O O O Hf O O O O O O Hf Hf O O O Al Al Al O O O O O Nb Al O Al Nb Al O O O O O O", "tags": "0101000011111101111111011001100100101110100001111000001000010100110100101212211221211221122211122111212111112212111122111222121212212212221212221111111111111111111111", "positions_angstrom": [[3.743, 9.258, 7.418], [3.927, 1.221, 10.874], [0.996, 9.025, 6.576], [1.638, 2.45, 11.14], [5.669, 6.847, 7.584], [3.729, 0.395, 7.631], [1.188, 6.043, 6.257], [9.689, 3.949, 6.025], [7.116, 9.694, 12.341], [9.628, 9.095, 12.451], [8.349, 3.556, 12.818], [8.743, 1.242, 9.493], [1.3, 7.586, 10.362], [2.449, 3.845, 11.708], [6.398, 7.084, 9.009], [8.146, 8.026, 14.168], [10.345, 6.705, 12.338], [9.779, 7.741, 13.523], [0.266, 5.03, 10.192], [8.77, 10.365, 10.31], [5.819, 4.333, 13.282], [0.183, 3.882, 12.755], [3.985, 4.706, 6.378], [10.084, 1.36, 12.933], [2.395, 0.989, 11.362], [5.349, 4.508, 5.452], [6.988, 3.467, 7.286], [9.166, 2.401, 10.608], [4.724, 1.865, 14.05], [10.188, 5.199, 8.691], [9.614, 4.097, 7.653], [0.568, 0.667, 16.03], [8.946, 6.193, 8.975], [3.477, 3.138, 6.617], [2.117, 5.437, 11.773], [4.702, 2.614, 8.698], [5.494, 3.231, 14.463], [6.725, 8.754, 13.603], [4.689, 2.583, 10.319], [4.295, 1.884, 7.314], [9.681, 2.732, 12.147], [2.595, 9.152, 6.268], [4.532, 5.652, 7.628], [8.241, 4.316, 5.32], [0.747, 9.041, 8.187], [3.763, 3.848, 10.749], [0.861, 6.238, 11.161], [5.829, 7.478, 13.219], [8.097, 7.864, 10.756], [8.18, 1.117, 6.282], [0.695, 7.567, 5.91], [9.844, 1.242, 8.291], [0.072, 10.287, 6.088], [0.232, 5.026, 5.439], [1.778, 10.204, 10.544], [2.716, 5.594, 5.853], [6.854, 4.629, 6.134], [5.634, 1.477, 6.501], [7.288, 1.22, 8.692], [6.133, 2.729, 10.99], [9.772, 1.103, 6.64], [8.401, 9.28, 11.407], [5.046, 8.304, 7.081], [3.22, 8.6, 8.811], [7.267, 5.395, 10.904], [7.659, 6.57, 9.9], [6.85, 6.189, 6.644], [1.747, 8.882, 9.5], [0.929, 5.877, 7.868], [10.278, 2.436, 5.841], [3.06, 2.068, 14.025], [7.044, 1.832, 7.196], [4.203, 2.834, 17.84], [3.032, 2.993, 21.667], [5.637, 1.534, 18.295], [1.783, 6.484, 23.254], [5.886, 4.739, 23.677], [8.777, 7.544, 17.18], [3.165, 10.03, 19.511], [0.637, 4.735, 23.68], [1.784, 2.987, 23.254], [7.088, 3.015, 17.839], [8.282, 2.986, 21.668], [7.076, 1.23, 19.686], [9.474, 10.073, 17.975], [9.695, 8.235, 22.15], [7.034, 2.987, 23.254], [3.615, 5.406, 17.652], [3.053, 3.001, 19.526], [0.639, 8.235, 23.674], [4.446, 8.239, 22.149], [5.561, 9.988, 21.864], [4.18, 4.671, 20.064], [4.605, 6.445, 19.169], [1.774, 3.482, 18.015], [0.639, 1.237, 23.677], [8.28, 6.49, 21.667], [9.602, 1.182, 19.977], [9.199, 4.642, 20.052], [5.726, 9.029, 17.032], [3.08, 4.74, 23.626], [8.475, 6.308, 19.164], [0.309, 6.483, 21.864], [4.656, 4.208, 15.469], [4.148, 8.267, 20.036], [1.433, 7.922, 16.542], [8.209, 9.987, 19.556], [9.35, 8.167, 19.85], [0.311, 2.987, 21.863], [3.03, 9.986, 21.666], [3.678, 6.858, 14.84], [9.696, 4.735, 22.151], [1.774, 5.055, 16.027], [6.519, 6.198, 19.054], [0.421, 0.984, 18.138], [2.4, 0.846, 13.076], [8.331, 1.24, 23.625], [1.782, 9.985, 23.251], [0.039, 8.194, 17.948], [4.346, 1.342, 20.011], [1.901, 1.298, 19.476], [9.696, 1.238, 22.15], [5.888, 1.237, 23.679], [7.032, 6.488, 23.253], [8.426, 2.842, 19.443], [3.081, 8.237, 23.624], [5.507, 6.086, 14.581], [3.08, 1.239, 23.619], [6.578, 0.462, 16.878], [8.328, 4.738, 23.622], [4.446, 4.738, 22.15], [0.273, 6.225, 18.375], [8.331, 8.238, 23.626], [8.28, 9.989, 21.668], [0.156, 4.507, 17.249], [5.56, 2.988, 21.865], [3.031, 6.488, 21.667], [5.889, 8.24, 23.676], [1.434, 9.516, 18.687], [0.307, 9.986, 21.864], [6.753, 8.984, 18.685], [4.448, 1.237, 22.148], [7.034, 9.988, 23.255], [5.56, 6.489, 21.862], [7.304, 5.244, 15.307], [4.146, 7.765, 17.485], [6.961, 0.779, 15.227], [3.138, 3.741, 16.618], [8.134, 6.838, 15.699], [6.111, 9.76, 14.75], [2.907, 3.45, 13.207], [6.341, 7.384, 15.952], [0.188, 8.746, 14.503], [6.853, 2.592, 15.162], [2.785, 6.711, 16.42], [9.587, 4.59, 13.982], [9.842, 2.693, 17.989], [7.839, 3.872, 16.372], [10.33, 0.132, 14.424], [6.892, 4.021, 11.84], [8.631, 5.005, 17.568], [4.354, 10.37, 17.904], [2.632, 2.349, 15.533], [8.601, 0.311, 14.903], [9.629, 6.305, 14.588], [9.529, 3.778, 15.562]]}, "structure_after_r2SCAN": {"cell_angstrom": [10.5, 10.5, 29.0], "elements": "Si O Si O Si O Si Si O O O Si O Si O O O Si O O O O Si O Si O O O O Si O O O O O O Si Si Si Si Si O O O O O Si O O O O O O O O O Si O O O Si Si O O O Si O Si O O Si Si O O Hf Hf O O Hf O Hf O O O O Hf Hf O Hf O Hf O O Hf O O O O O Hf O Hf O O O O Hf O O O O Hf O O Hf O O Hf Hf O O Hf O Hf Hf O Hf O O O Hf O O O Hf O O O O O O Hf Hf O O O Al Al Al O O O O O Nb Al O Al Nb Al O O O O O O", "tags": "0101000011111101111111011001100100101110100001111000001000010100110100101212211221211221122211122111212111112212111122111222121212212212221212221111111111111111111111", "positions_angstrom": [[3.743, 9.258, 7.418], [3.899, 1.061, 10.756], [0.996, 9.025, 6.576], [1.642, 2.34, 11.031], [5.669, 6.847, 7.584], [3.729, 0.395, 7.631], [1.188, 6.043, 6.257], [9.689, 3.949, 6.025], [7.012, 9.506, 12.216], [9.564, 8.998, 12.44], [8.328, 3.388, 12.725], [8.731, 1.158, 9.466], [1.354, 7.47, 10.314], [2.436, 3.693, 11.69], [6.398, 7.084, 9.009], [8.013, 7.718, 13.953], [10.368, 6.613, 12.252], [9.682, 7.512, 13.442], [0.272, 4.945, 10.162], [8.734, 10.25, 10.247], [5.759, 4.029, 13.1], [0.165, 3.716, 12.675], [3.985, 4.706, 6.378], [10.034, 1.18, 12.82], [2.365, 0.865, 11.257], [5.349, 4.508, 5.452], [6.988, 3.467, 7.286], [9.153, 2.314, 10.546], [4.649, 1.565, 13.826], [10.188, 5.199, 8.691], [9.614, 4.097, 7.653], [0.435, 0.343, 15.844], [8.946, 6.193, 8.975], [3.477, 3.138, 6.617], [2.133, 5.294, 11.738], [4.702, 2.614, 8.698], [5.435, 2.913, 14.27], [6.591, 8.434, 13.37], [4.696, 2.432, 10.306], [4.295, 1.884, 7.314], [9.671, 2.57, 12.077], [2.595, 9.152, 6.268], [4.532, 5.652, 7.628], [8.241, 4.316, 5.32], [0.747, 9.041, 8.187], [3.823, 3.694, 10.834], [0.905, 6.13, 11.121], [5.733, 7.148, 12.946], [8.109, 7.703, 10.807], [8.18, 1.117, 6.282], [0.695, 7.567, 5.91], [9.844, 1.242, 8.291], [0.072, 10.287, 6.088], [0.232, 5.026, 5.439], [1.697, 10.105, 10.484], [2.716, 5.594, 5.853], [6.854, 4.629, 6.134], [5.634, 1.477, 6.501], [7.288, 1.22, 8.692], [6.166, 2.484, 10.924], [9.772, 1.103, 6.64], [8.362, 9.171, 11.354], [5.046, 8.304, 7.081], [3.22, 8.6, 8.811], [7.228, 5.221, 10.783], [7.632, 6.477, 9.882], [6.85, 6.189, 6.644], [1.738, 8.799, 9.477], [0.929, 5.877, 7.868], [10.278, 2.436, 5.841], [2.99, 1.79, 13.906], [7.044, 1.832, 7.196], [4.104, 2.383, 17.647], [2.87, 2.451, 21.42], [5.5, 1.051, 18.082], [1.622, 5.942, 23.007], [5.725, 4.197, 23.43], [8.609, 7.009, 17.016], [3.021, 9.51, 19.261], [0.475, 4.193, 23.433], [1.622, 2.445, 23.006], [6.953, 2.52, 17.589], [8.12, 2.444, 21.421], [6.958, 0.742, 19.438], [9.315, 9.54, 17.721], [9.534, 7.693, 21.902], [6.872, 2.445, 23.007], [3.514, 4.957, 17.404], [2.93, 2.485, 19.316], [0.477, 7.693, 23.427], [4.284, 7.697, 21.902], [5.399, 9.446, 21.617], [4.058, 4.157, 19.822], [4.478, 5.938, 18.943], [1.686, 3.114, 17.888], [0.477, 0.695, 23.43], [8.119, 5.948, 21.42], [9.46, 0.652, 19.726], [9.106, 4.113, 19.846], [5.54, 8.621, 16.768], [2.918, 4.198, 23.379], [8.344, 5.803, 18.995], [0.148, 5.941, 21.617], [4.592, 3.853, 15.293], [4.006, 7.754, 19.784], [1.29, 7.404, 16.336], [8.055, 9.483, 19.314], [9.188, 7.674, 19.639], [0.15, 2.445, 21.616], [2.868, 9.444, 21.419], [3.537, 6.433, 14.546], [9.534, 4.193, 21.904], [1.651, 4.602, 15.835], [6.387, 5.719, 18.83], [0.264, 0.44, 17.945], [2.334, 0.632, 12.921], [8.169, 0.698, 23.378], [1.621, 9.443, 23.004], [-0.114, 7.684, 17.728], [4.212, 0.796, 19.779], [1.784, 0.782, 19.202], [9.535, 0.696, 21.903], [5.726, 0.695, 23.432], [6.87, 5.946, 23.006], [8.307, 2.361, 19.165], [2.919, 7.695, 23.377], [5.385, 5.753, 14.322], [2.918, 0.697, 23.372], [6.408, 0.04, 16.625], [8.166, 4.196, 23.375], [4.284, 4.196, 21.903], [0.108, 5.748, 18.223], [8.169, 7.696, 23.379], [8.118, 9.447, 21.421], [0.05, 4.038, 17.106], [5.398, 2.446, 21.618], [2.869, 5.946, 21.42], [5.727, 7.698, 23.429], [1.28, 8.99, 18.471], [0.146, 9.444, 21.617], [6.574, 8.557, 18.412], [4.286, 0.695, 21.901], [6.872, 9.446, 23.008], [5.398, 5.947, 21.615], [7.218, 4.871, 15.128], [4.019, 7.294, 17.226], [6.774, 0.41, 14.986], [3.061, 3.351, 16.477], [7.98, 6.474, 15.483], [5.92, 9.386, 14.521], [2.808, 3.233, 13.192], [6.211, 7.013, 15.676], [0.043, 8.469, 14.475], [6.777, 2.228, 14.935], [2.676, 6.254, 16.158], [9.513, 4.333, 13.895], [9.768, 2.19, 17.771], [7.722, 3.46, 16.17], [10.166, -0.149, 14.249], [6.906, 3.82, 11.711], [8.502, 4.439, 17.47], [4.169, 9.913, 17.637], [2.586, 1.948, 15.426], [8.433, 0.001, 14.7], [9.51, 6.036, 14.437], [9.438, 3.42, 15.394]]}, "run_times": ["melt and quench of 2 cells with the learned potential PET-MAD, 64 runs (166 atoms): 2,433 to 7,485 s each on 4 vCPUs (AMD EPYC, Intel Xeon).", "r²SCAN relaxation, 128 runs (166 atoms): 93 to 1,123 s each on 16 vCPUs (AMD EPYC, Intel Xeon).", "HSE06 single point, 4 runs (166 atoms): 483 to 681 s each on 16 vCPUs (AMD EPYC)."]}